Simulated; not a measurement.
{"formula": "CsBr", "space_group": "Pm-3m", "property": "the electronic and static permittivities, Born charges and optical vibrations at Γ", "method": {"name": "the dielectric response, starting from the crystal as relaxed in r²SCAN0", "program": "our DFT code", "run_in": "r²SCAN0", "as_run": ["Our DFT code calculated the response to a field and the vibrations at Γ by perturbation theory in r²SCAN0, for the relaxed crystal."], "by_quantity": ["birefringence: r²SCAN0, of the electrons alone, at long wavelengths; in size", "refractive index: r²SCAN0, of the electrons alone, at long wavelengths"], "in_general": "Perturbation theory gives the electronic permittivity and, except in most magnets, the Born charges. Where it can't take the ground state's functional, another stands in. Harmonic vibrations give the ions' part. Against measurements, r²SCAN's electronic permittivity was typically 5% off (HSE06's 2%), at worst 31% high or 66% low, and the top frequency 3%. Across 120 crystals, r²SCAN's static permittivity was typically 4% off below 20, and 21% above. Our DFT code gives the electrons' response and force constants. A repeat uses VASP. Our own scripts take slopes where runs give only forces or Berry phases, impose symmetry and sum rules, find the modes, and apply Gonze and Lee's formulas."}, "notes": ["Our DFT code calculated the response to a field and the vibrations at Γ by perturbation theory in r²SCAN0, for the relaxed crystal."], "values": {"electronic_permittivity": 2.78, "static_permittivity": 6.9, "refractive_index": 1.667, "birefringence": 0, "lowest_optical_vibration_at_Γ_in_cm⁻¹": 70, "highest_vibration_at_Γ_without_the_longitudinal_shift_in_cm⁻¹": 70, "highest_vibration_at_Γ_with_the_longitudinal_shift_in_cm⁻¹": 111}, "structure": {"cell": {"a": 4.31}, "sites": [["Cs", "1a", 0, 0, 0], ["Br", "1b", 0.5, 0.5, 0.5]], "relaxed_in": "r²SCAN0", "starting_structure": "a measured one from the Crystallography Open Database"}, "notes_on_the_results": {"notes": ["Electronic permittivity ε∞, with the ions held: 2.78. Well below the gap and above the vibrations, the mean gives a refractive index of 1.667.", "Born charges in e, as means over directions: Cs +1.29, Br −1.29.", "Static permittivity, with the ions free and the cell held: 6.92. The ions' part comes from the vibration at 70 cm⁻¹, whose kinetic energy is 62% Br and 38% Cs.", "Optical vibrations at Γ, without the longitudinal shift, in cm⁻¹: 70* (×3). Those marked * are infrared-active. With the field that a long polar wave brings, the highest frequency in any direction is 111 cm⁻¹."]}, "run_times": {"this_calculation": ["Our DFT code, r²SCAN0 DFPT Γ-point phonons with their ground state (2 atoms, 108 k-points): 19 s on 16 vCPUs (Intel Xeon).", "Our DFT code, r²SCAN0 single point (2 atoms, 32 k-points): 5 s on 16 vCPUs (Intel Xeon).", "Our DFT code, r²SCAN0 DFPT permittivity and Born charges with their ground state, 2 runs (2 atoms): 5 s (32 k-points) and 42 s (128 k-points) on 16 vCPUs (Intel Xeon).", "Together these used 19 vCPU-minutes."]}}